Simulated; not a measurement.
{"material": "amorphous SiO₂/largely crystalline HfO₂ with an oxide layer of 50% In and 50% Nd", "family": "dipole layers between amorphous silica and largely crystalline hafnia", "design": {"dopant": "Nd", "codopant": "In", "share": 50}, "added_cations_1e14_per_cm2": {"In": 3.63, "Nd": 3.63}, "method": "Learned potentials made this structure. NEP89 quenched the two films, and PET-MAD relaxed them, and then, with every mass set to 25 u, melted the middle of the stack at 5000 K, held it at 3200 K for 4.5 ps, cooled it to 1400 K in 9 ps and then to 100 K, and relaxed it. r²SCAN in our DFT code at 500 eV (PAW, Γ point, dipole correction) then relaxed it for up to 12 steps, towards 0.12 eV/Å. Atoms tagged 0 stayed where the potentials put them, and those tagged 2 moved as one body. The undoped stacks' and crystalline oxides' values were calculated beforehand in our DFT code, with the same PAW files. A threshold shift is the vacuum step of a blank, which is the same stack with a layer of HfO₂, less this stack's. The learned potential is poor for open 4f shells, so it melted La in place of Nd, and only the DFT relaxation tells the two apart. There Nd is trivalent, with its 4f electrons held in the core, so their levels are left out of the gap.", "check_against_measurements": "This method missed its check: for six elements, differences between mean shifts were 0.32 V off, where 0.25 was allowed and predicting no change gives 0.44. That supports a large change's direction, and not its size. The other quantities are unchecked. No measured shift was compared for In. No measured shift was compared for Nd.", "limits": "There is no silicon channel, gate metal or fixed charge, and the layer was put at the interface by hand. The potentials have no explicit long-range electrostatics. PET-MAD's energies favour large dipoles more than r²SCAN's do, so it probably exaggerates differences between layers. The slab's free faces can set its gap. The melt's height is fixed by an assumed volume for each oxide, which the added thickness mostly repeats.", "note": "This is one small glass. Its step scatters from glass to glass by 0.6 to 1.2 V, depending on the layer, so only the mean of many is a prediction. A state's shares are as our DFT code divides it among the atoms, and another division would give other shares.", "caution": "Some of these results are doubtful; see the notes after them.", "zero_of_the_shifts": "The blank only adds HfO₂ to HfO₂, which should shift nothing, yet its vacuum step lies 0.26 ± 0.05 V from that of the stack with no layer, for an unknown cause. So the zero of these shifts is unsure by about that much, and those from the blank were mostly more negative than the measured ones.", "threshold_shift_of_all_cells_V": {"mean": -0.443, "standard_error": 0.072, "cells": 127, "mean_from_the_stack_with_no_layer": -0.181}, "r2SCAN": {"vacuum_step_hafnia_less_silica_eV": -1.074, "slab_gap_eV": 3.419, "highest_filled_state_shares": {"Si": 0.0, "O": 0.96, "Hf": 0.04, "Nd": 0.0, "In": 0.0}, "lowest_empty_state_shares": {"Si": 0.03, "O": 0.58, "Hf": 0.07, "Nd": 0.04, "In": 0.28}, "threshold_shift_V": -0.531, "largest_force_left_eV_per_angstrom": 0.112, "dopants": {"In": {"effective_coordination_number": 4.44, "oxygen_bond_angstrom": 2.108, "share_of_its_oxygens_on_Si": 0.31, "share_of_its_oxygens_on_Hf": 0.69}, "Nd": {"effective_coordination_number": 5.23, "oxygen_bond_angstrom": 2.387, "share_of_its_oxygens_on_Si": 0.45, "share_of_its_oxygens_on_Hf": 0.65}}, "Si_O_Si_bridges": 40, "oxygens_on_one_Si": 16, "O_O_bonds": 0}, "structure_from_the_learned_potentials": {"cell_angstrom": [10.5, 10.5, 29.0], "elements": "Si Si O O Si O O Si O Si Si Si O O O O Si Si O O O O Si O O O O O Si O Si O O O O O Si O Si O Si O O O O O O O O O Si O Si Si Si Si O Si O O O O O Si Si O O O O O O Si O Hf O Hf O O O O O O O O O Hf O Hf Hf O O O O O O Hf Hf O Hf Hf O O O O O O Hf Hf O Hf Hf Hf O O Hf O Hf O O Hf O Hf O O Hf Hf O Hf O O O O O O Hf O O O O Hf O Hf O O O O O O Nd Nd O O O Nd O O In In O In O Nd O In", "tags": "01100001000110100010110101011010010101101011100000010111000111101101010122212111112121121221121211112112222111212221222222221211222111221122111111111111111111111111", "positions_angstrom": [[4.136, 7.156, 6.2], [2.352, 7.656, 18.159], [8.686, 5.056, 10.768], [8.192, 3.64, 8.519], [0.783, 10.255, 5.852], [3.46, 0.611, 8.885], [5.888, 6.121, 8.419], [1.169, 5.475, 12.984], [10.328, 5.417, 7.797], [1.398, 2.364, 6.346], [1.23, 7.497, 5.772], [4.832, 8.66, 12.177], [7.373, 1.795, 15.969], [1.045, 3.868, 5.922], [1.759, 5.924, 9.15], [9.166, 0.664, 8.718], [3.33, 0.616, 7.277], [4.938, 7.411, 8.816], [7.314, 3.944, 14.342], [4.761, 0.127, 6.738], [2.752, 2.675, 12.945], [2.623, 6.468, 19.262], [5.347, 4.935, 7.397], [4.644, 9.275, 10.667], [4.253, 4.158, 8.306], [2.802, 0.259, 11.466], [7.31, 9.97, 6.953], [9.177, 7.679, 12.435], [1.236, 10.353, 11.328], [4.71, 5.647, 6.081], [8.521, 3.639, 10.089], [0.608, 2.029, 7.727], [0.932, 1.259, 5.217], [0.872, 0.657, 9.986], [3.703, 7.352, 7.759], [3.048, 4.114, 10.594], [5.804, 9.42, 7.022], [5.13, 1.367, 10.936], [3.469, 3.865, 12.125], [8.168, 1.87, 6.572], [10.41, 1.588, 9.133], [9.794, 10.191, 6.449], [5.511, 9.807, 13.148], [3.456, 8.316, 12.938], [0.828, 6.351, 11.709], [0.265, 6.257, 5.328], [1.03, 7.616, 7.401], [5.348, 8.243, 5.954], [2.071, 10.156, 6.871], [5.714, 8.797, 8.525], [7.937, 3.423, 6.945], [9.906, 2.737, 10.176], [8.584, 0.428, 7.196], [4.029, 0.291, 10.4], [3.225, 5.262, 9.421], [10.341, 7.575, 11.33], [6.418, 3.913, 6.768], [10.377, 4.962, 6.235], [2.784, 7.264, 5.344], [4.16, 6.552, 10.038], [9.892, 7.405, 9.73], [9.265, 2.056, 14.351], [5.107, 3.668, 12.241], [0.256, 6.779, 8.566], [7.641, 2.347, 14.443], [5.949, 7.473, 12.441], [2.973, 2.084, 6.648], [0.426, 0.306, 12.648], [0.846, 8.879, 5.001], [0.893, 8.805, 11.204], [8.918, 4.305, 5.99], [6.072, 2.351, 11.828], [3.467, 0.428, 23.935], [10.087, 7.426, 22.471], [5.953, 2.176, 22.171], [6.303, 5.592, 19.856], [5.951, 5.675, 22.178], [4.397, 1.222, 15.273], [9.746, 7.264, 16.423], [2.057, 8.942, 15.181], [5.257, 5.4, 18.151], [1.328, 1.731, 15.072], [0.702, 9.174, 22.179], [7.956, 9.536, 15.336], [0.7, 5.677, 22.184], [0.385, 5.584, 16.294], [2.031, 0.677, 19.15], [2.174, 2.177, 23.563], [9.029, 2.436, 19.819], [8.716, 3.925, 23.94], [8.676, 2.181, 21.976], [3.582, 8.678, 18.212], [0.13, 5.69, 18.284], [3.429, 2.183, 21.979], [8.937, 9.363, 18.397], [10.087, 3.926, 22.468], [0.234, 0.025, 18.595], [2.839, 5.187, 12.94], [9.418, 7.429, 18.506], [3.043, 2.125, 19.858], [5.952, 9.175, 22.176], [4.952, 3.952, 20.394], [10.186, 3.975, 20.418], [3.428, 9.174, 21.982], [3.465, 3.926, 23.938], [8.674, 5.675, 21.983], [2.173, 5.675, 23.568], [7.763, 0.053, 17.12], [6.22, 9.619, 17.968], [5.026, 9.206, 19.392], [2.173, 9.174, 23.566], [6.607, 8.499, 14.365], [8.716, 0.428, 23.93], [8.714, 7.426, 23.941], [7.422, 9.174, 23.564], [5.404, 7.432, 20.277], [10.09, 0.426, 22.463], [6.274, 3.925, 23.989], [3.424, 5.675, 21.981], [7.424, 2.177, 23.56], [3.464, 7.425, 23.936], [4.84, 0.426, 22.465], [6.277, 0.428, 23.989], [1.024, 3.924, 23.995], [1.001, 5.498, 20.065], [7.422, 5.674, 23.566], [2.209, 3.891, 19.437], [10.358, 2.392, 16.239], [1.027, 0.427, 23.989], [1.024, 7.428, 23.999], [6.274, 7.426, 23.992], [5.018, 8.408, 15.438], [4.114, 4.552, 15.878], [9.935, 0.624, 20.313], [4.836, 3.926, 22.464], [8.676, 9.172, 21.981], [9.982, 0.327, 16.618], [7.7, 6.427, 18.603], [0.702, 2.178, 22.176], [4.837, 7.424, 22.465], [1.599, 3.865, 16.561], [3.416, 4.661, 17.845], [10.277, 2.155, 18.251], [10.288, 7.166, 20.331], [0.979, 8.528, 18.268], [9.425, 4.233, 16.182], [6.788, 1.738, 13.157], [0.206, 4.212, 13.063], [7.117, 5.062, 16.42], [7.543, 5.665, 12.586], [7.468, 3.839, 19.535], [1.039, 6.292, 14.401], [7.276, 2.921, 10.908], [10.412, 9.089, 14.825], [4.137, 2.693, 18.213], [7.606, 1.357, 18.741], [3.712, 10.007, 14.593], [3.168, 2.779, 15.228], [4.773, 0.653, 20.181], [0.585, 2.25, 13.147], [2.355, 6.567, 16.883], [3.476, 6.811, 14.777], [7.17, 6.625, 14.766], [5.938, 2.367, 19.352]]}, "structure_after_r2SCAN": {"cell_angstrom": [10.5, 10.5, 29.0], "elements": "Si Si O O Si O O Si O Si Si Si O O O O Si Si O O O O Si O O O O O Si O Si O O O O O Si O Si O Si O O O O O O O O O Si O Si Si Si Si O Si O O O O O Si Si O O O O O O Si O Hf O Hf O O O O O O O O O Hf O Hf Hf O O O O O O Hf Hf O Hf Hf O O O O O O Hf Hf O Hf Hf Hf O O Hf O Hf O O Hf O Hf O O Hf Hf O Hf O O O O O O Hf O O O O Hf O Hf O O O O O O Nd Nd O O O Nd O O In In O In O Nd O In", "tags": "01100001000110100010110101011010010101101011100000010111000111101101010122212111112121121221121211112112222111212221222222221211222111221122111111111111111111111111", "positions_angstrom": [[4.136, 7.156, 6.2], [2.231, 8.303, 17.899], [8.592, 5.062, 10.812], [8.192, 3.64, 8.519], [0.783, 10.255, 5.852], [3.46, 0.611, 8.885], [5.888, 6.121, 8.419], [1.263, 5.704, 12.918], [10.328, 5.417, 7.797], [1.398, 2.364, 6.346], [1.23, 7.497, 5.772], [4.793, 8.879, 12.177], [7.394, 2.442, 15.891], [1.045, 3.868, 5.922], [1.759, 5.948, 9.123], [9.166, 0.664, 8.718], [3.33, 0.616, 7.277], [4.938, 7.411, 8.816], [7.274, 4.341, 14.114], [4.761, 0.127, 6.738], [2.847, 2.85, 12.964], [2.483, 7.192, 19.079], [5.347, 4.935, 7.397], [4.739, 9.499, 10.668], [4.253, 4.158, 8.306], [2.783, 0.357, 11.487], [7.31, 9.97, 6.953], [9.168, 7.756, 12.337], [1.226, 10.454, 11.346], [4.71, 5.647, 6.081], [8.494, 3.66, 10.096], [0.608, 2.029, 7.727], [0.932, 1.259, 5.217], [0.87, 0.707, 9.981], [3.703, 7.352, 7.759], [3.001, 4.174, 10.588], [5.804, 9.42, 7.022], [5.013, 1.591, 10.947], [3.518, 4.041, 12.103], [8.168, 1.87, 6.572], [10.392, 1.62, 9.13], [9.794, 10.191, 6.449], [5.214, 10.071, 13.253], [3.463, 8.17, 12.636], [0.824, 6.404, 11.566], [0.265, 6.257, 5.328], [1.03, 7.616, 7.401], [5.348, 8.243, 5.954], [2.071, 10.156, 6.871], [5.714, 8.797, 8.525], [7.937, 3.423, 6.945], [9.908, 2.785, 10.175], [8.584, 0.428, 7.196], [4.008, 0.436, 10.415], [3.218, 5.291, 9.403], [10.355, 7.663, 11.276], [6.418, 3.913, 6.768], [10.377, 4.962, 6.235], [2.784, 7.264, 5.344], [4.16, 6.574, 10.033], [9.903, 7.495, 9.683], [9.235, 2.438, 14.169], [5.158, 3.918, 12.129], [0.256, 6.779, 8.566], [7.627, 2.769, 14.292], [6.119, 7.914, 12.437], [2.973, 2.084, 6.648], [0.407, 0.502, 12.64], [0.846, 8.879, 5.001], [0.871, 8.914, 11.255], [8.918, 4.305, 5.99], [6.039, 2.534, 11.778], [3.289, 1.141, 23.689], [9.909, 8.138, 22.226], [5.775, 2.889, 21.926], [6.174, 6.296, 19.587], [5.772, 6.388, 21.933], [4.415, 1.721, 15.566], [9.775, 7.927, 16.143], [2.119, 9.374, 14.985], [5.13, 6.072, 17.906], [1.279, 2.069, 15.051], [0.524, 9.887, 21.934], [7.837, 10.056, 15.245], [0.521, 6.389, 21.939], [0.278, 6.17, 16.054], [1.891, 1.31, 18.943], [1.996, 2.889, 23.318], [8.879, 3.123, 19.57], [8.537, 4.637, 23.694], [8.498, 2.894, 21.73], [3.438, 9.359, 17.927], [0.034, 6.326, 18.047], [3.251, 2.896, 21.734], [8.804, 9.967, 18.241], [9.908, 4.638, 22.223], [0.09, 0.645, 18.442], [2.911, 5.379, 12.893], [9.298, 8.034, 18.22], [2.867, 2.779, 19.639], [5.774, 9.888, 21.93], [4.871, 4.661, 20.146], [10.012, 4.679, 20.176], [3.249, 9.886, 21.737], [3.287, 4.638, 23.692], [8.495, 6.388, 21.738], [1.995, 6.387, 23.322], [7.638, 0.633, 16.992], [6.054, 10.25, 17.787], [4.827, 9.881, 19.178], [1.994, 9.887, 23.321], [6.566, 8.821, 14.39], [8.537, 1.141, 23.684], [8.536, 8.138, 23.696], [7.244, 9.887, 23.318], [5.252, 8.114, 20.026], [9.912, 1.139, 22.217], [6.096, 4.637, 23.744], [3.246, 6.388, 21.736], [7.246, 2.889, 23.314], [3.286, 8.137, 23.691], [4.662, 1.139, 22.22], [6.098, 1.14, 23.744], [0.846, 4.637, 23.75], [0.864, 6.193, 19.845], [7.244, 6.387, 23.321], [2.078, 4.577, 19.248], [10.27, 2.996, 16.046], [0.849, 1.139, 23.744], [0.846, 8.14, 23.754], [6.096, 8.139, 23.746], [4.978, 8.698, 15.476], [4.053, 5.037, 15.74], [9.78, 1.317, 20.107], [4.658, 4.638, 22.218], [8.498, 9.884, 21.736], [9.863, 0.924, 16.493], [7.592, 7.045, 18.328], [0.524, 2.89, 21.93], [4.658, 8.136, 22.22], [1.473, 4.402, 16.34], [3.304, 5.319, 17.672], [10.139, 2.79, 18.045], [10.134, 7.859, 20.067], [0.862, 9.185, 17.976], [9.305, 4.826, 15.984], [6.701, 1.99, 13.171], [0.351, 4.433, 13.204], [6.958, 5.32, 16.296], [7.566, 6.066, 12.541], [7.318, 4.494, 19.076], [1.113, 6.675, 14.214], [7.276, 2.832, 10.804], [10.454, 9.836, 14.854], [3.975, 3.334, 18.019], [7.456, 1.935, 18.615], [3.818, 10.464, 14.919], [3.1, 3.201, 15.246], [4.593, 1.338, 19.965], [0.669, 2.471, 13.038], [2.258, 7.128, 16.698], [3.422, 7.189, 14.631], [7.115, 6.966, 14.791], [5.788, 3.003, 19.142]]}, "notes_on_the_results": {"known_limit": "Where our DFT code holds a lanthanide's 4f shell in the core, it uses pslibrary's PAW files with an added f projector. That projector was set by agreement with VASP, so a repeat in VASP isn't wholly independent. "}, "run_times": ["melt and quench of 2 cells with the learned potential PET-MAD, 64 runs (164 atoms): 2,757 to 4,960 s each on 4 vCPUs (AMD EPYC, Intel Xeon).", "r²SCAN relaxation in our DFT code, 127 runs (164 atoms): 118 to 1,465 s each on 16 vCPUs (AMD EPYC, Intel Xeon).", "HSE06 single point in our DFT code, 4 runs (164 atoms): 840 to 1,235 s each on 16 vCPUs (Intel Xeon)."]}